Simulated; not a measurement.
{"formula": "SrZnBiF", "space_group": "P4/nmm", "property": "band gap under pressure", "method": {"name": "r²SCAN, from cells of slightly less and more volume with the shape and atoms relaxed, at 0 K", "program": "dft", "known_error": "In our tests of r²SCAN on nine mostly stiff crystals without moments, the gap's dE/d ln V was on average 1.0 eV from the measured one and its dE/dP 7 meV per GPa, though a soft crystal's error per GPa can be many times that."}, "notes": ["The remaining notes are on the crystal's structure and ground state.", "Without spin–orbit coupling, the gap in r²SCAN of a compound of Pb, Bi or Po can be far wider than the real one, as it is in PbTe and Bi₂Te₃.", "With spin–orbit coupling a gap in r²SCAN is usually too narrow, so it needn't be nearer the real one than the gap without."], "caution": "Some of these results are doubtful; see the notes after them.", "structure": {"origin_choice": 2, "cell": {"a": 4.367, "c": 9.564}, "sites": [["Sr", "2c", 0.25, 0.25, 0.3663], ["Zn", "2a", 0.75, 0.25, 0], ["Bi", "2c", 0.25, 0.25, 0.8165], ["F", "2b", 0.75, 0.25, 0.5]], "relaxed_in": "r²SCAN", "starting_structure": "a calculated one from the Alexandria database"}, "values": {"gap_slope_with_pressure_meV_per_GPa": 17.0, "gap_slope_with_log_volume_eV": -0.77, "least_direct_gap_slope_with_log_volume_eV": -0.77, "hydrostatic_bulk_modulus_GPa": 45.6}, "ground_state": {"method": "r²SCAN", "program": "dft", "energy_above_hull_meV_per_atom": 14, "band_gap_eV": 0.1, "band_gap_with_spin_orbit_eV": 0.0, "magnetic_order": "none"}, "notes_on_the_results": {"notes": ["With 1% less and more volume (steps of 0.01 in ln V), and the shape and atoms relaxed, the pressure changes by +0.47 and −0.44 GPa, which is a bulk modulus of 45.6 GPa. Each 1% of volume changes a by 0.23% and c by 0.53%.", "The r²SCAN gap changes by +7 meV when squeezed and by −8 meV when stretched, so dE/d ln V is −0.77 eV and dE/dP is 17.0 meV per GPa.", "The gap stays direct, so the least direct gap has nearly the same slope.", "In this method a strain lowers the structure's energy, so it is mechanically unstable, and these results are for it with its symmetry kept.", "A slope of under 1 eV in the volume is within the method's error, so even its sign is unsure.", "Spin–orbit coupling closes the gap in r²SCAN, so these values, which leave it out, may be far off."]}, "run_times": {"this_property": ["r²SCAN relaxation in a fixed cell, 7 runs (8 atoms, 196 k-points): from 11 s (1 step) to 22 s (3 steps) on 4 vCPUs (AMD EPYC), summing to 1.8 min.", "r²SCAN single point with band energies, 3 runs (8 atoms): from 16 s (128 k-points, bands at 72 k-points) to 24 s (196 k-points, bands at 126 k-points) on 4 vCPUs (AMD EPYC), summing to 57 s.", "Together these used 11 vCPU-minutes."]}}